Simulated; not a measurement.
{"formula": "NaNp2Cl8", "space_group": "C2/m", "property": "orbital make-up of the electronic states", "method": {"name": "r²SCAN+U (U = 1 eV on Np), with Löwdin's projections of the states", "program": "dft", "known_error": "We haven't tested it with a U on an f shell, and without a U another choice of orbitals often changes a share by 10 to 60% of itself, and typically moves a centre by 0.1 eV, or by 0.3 for an early metal's d and 0.7 for a metal's p."}, "notes": ["The DFT code projects the states on free atoms' orbitals, made orthogonal by Löwdin's method, and our own script averages over energy, so counts and shares are approximate.", "A shell's centre is the mean energy of the middle 80% of its filled states, over all its element's atoms, and its marks are the means around their 10% and 90% points. Its count includes its share of the bonds, so a formally empty shell has one too.", "Energies are from the valence-band top, and states are counted down to −12 eV, or −17 for Np 6d and Cl 3p. A shell may have gaps between its marks, so its centre is a mean and needn't be a level. Weight in a distant band can pull a mark far out, and the centre too.", "The U lowers the filled states of the shell that it acts on and raises the empty ones, so these figures depend on its size.", "In reality the 5f states of Np are much changed by spin–orbit coupling and by correlation, which are left out, so their figures are only a rough guide.", "The shares of the highest filled and the lowest empty state are means over any states that are degenerate with them. Those within 0.3 eV can differ, since a flatter band nearby can outweigh that state.", "The rest of the states lies in shells that aren't named, such as most elements' outer s, or in no orbital, as between the atoms. Most metals' empty p shells aren't projected on, so their neighbours' counts and shares take in part of that weight.", "The d shell of Np is wide enough to take in part of the neighbours' states, so its weight in the filled states can be too high.", "The remaining notes are on the crystal's structure and ground state.", "The ground state's moments on neptunium are the spins alone, without the orbital moments that spin–orbit coupling brings. The real moments on neptunium, and their order, may be quite different, or they may vanish.", "The ground state's two gaps alone don't show whether spin–orbit coupling has inverted the bands.", "r²SCAN+U can choose the wrong magnetic order, or give one to a crystal that really has none."], "caution": "The crystal's structure or ground state is in some doubt; see the notes after the results.", "values": {"filled_shells": {"Np 6d": {"electrons_per_atom": 1.9, "centre_eV": null, "lower_mark_eV": null, "upper_mark_eV": -2.5}, "Np 5f": {"electrons_per_atom": 3.9, "centre_eV": -1.28, "lower_mark_eV": -2.9, "upper_mark_eV": -0.4}, "Cl 3p": {"electrons_per_atom": 5.4, "centre_eV": -2.86, "lower_mark_eV": -4.1, "upper_mark_eV": -1.8}}, "shares_within_0.3_eV_of_the_valence_band_top_percent": {"Np 5f": 83, "Cl 3p": 14, "Np 6d": 1, "the rest": 1}, "shares_within_0.3_eV_of_the_conduction_band_bottom_percent": {"Np 5f": 79, "Cl 3p": 20, "the rest": 1}, "shares_of_the_highest_filled_state_percent": {"Np 5f": 81, "Cl 3p": 17, "Np 6d": 1, "the rest": 1}, "shares_of_the_lowest_empty_state_percent": {"Np 5f": 81, "Cl 3p": 16, "the rest": 2}, "other_spins_edge_below_the_valence_band_top_eV": 1.58, "other_spins_edge_above_the_conduction_band_bottom_eV": 2.41, "top_and_bottom_have_opposite_spins": false}, "structure": {"cell": {"a": 10.949, "b": 8.607, "c": 7.103, "beta": 102.45}, "sites": [["Na", "2a", 0, 0, 0], ["Np", "4i", 0.311, 0, 0.551], ["Cl", "4i", 0.1961, 0, 0.8324], ["Cl", "4i", 0.4377, 0, 0.2607], ["Cl", "8j", 0.1346, 0.1921, 0.3229]], "relaxed_in": "r²SCAN+U (U = 1 eV on Np)", "starting_structure": "a calculated one from the Open Quantum Materials Database"}, "ground_state": {"method": "r²SCAN+U", "program": "dft", "energy_above_hull_meV_per_atom": 48, "magnetic_order": "ferromagnetic", "kind_of_order_is_decided_in_this_method": false}, "notes_on_the_results": {"notes": ["Part of Np 6d lies far down, among the s bands, which pull its lower mark down to −15.1 eV, and can pull its centre too, which comes out at −5.51 eV, so neither is given as a value.", "The remaining notes are on the crystal's structure and ground state.", "The magnetic order is undecided, since the lowest states are too close to rank with confidence.", "An order of the f orbitals shifts atoms by up to 0.06 Å, which is averaged out in the structure that is given.", "The electrons with a U may settle in several states, and this is the lowest that a search found in this cell."]}, "run_times": {"this_property": ["r²SCAN+U single point with density of states (11 atoms, 5×5×5 k-mesh, 648-point k-mesh for the density of states, spin-polarised): 1.7 min on 16 vCPUs (AMD EPYC)."]}}